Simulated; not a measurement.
{"formula": "Ba3MgPt2O9", "space_group": "P6_3/mmc", "property": "lattice thermal conductivity", "of": {"temperature_K": 600}, "method": {"name": "the phonons' Boltzmann equation with three-phonon, four-phonon and isotope scattering but none by electrons or spins, and wave-like tunnelling between branches, on forces from r²SCAN", "program": "The DFT code, phono3py 4.13 and FourPhonon 1.3, with our own scripts for the force constants", "known_error": "In our test on six metals, against the lattice's part in published calculations that have the electrons' scattering, three came within 15% and three were about 2 to 4 times too high, and four carbides and nitrides that we checked for their high values were 4 to 9 times too high."}, "notes": ["The crystal is taken as perfectly ordered, and any mixing of its elements on one kind of site, as in a solid solution, would usually lower the conductivity, and greatly if their masses differ widely.", "The conductivity is a mean over directions, for the perfect lattice as it is at 0 K, whether or not that survives to this temperature.", "The force constants were fitted to the forces in 40 randomly displaced supercells, without the long-range forces of Born charges, which need a gap.", "The forces are those of the ferromagnetic state that was calculated, at 0 K. Heat that the spins carry is left out, and so is their scattering of phonons. That scattering would lower the lattice's part, above all where the spins are disordered.", "In r²SCAN the crystal has no gap, or one of under 0.1 eV. Heat that electrons carry, which is most of a good metal's, is left out, and so is their scattering of phonons. In our test, InAs, InSb and black phosphorus, whose calculated gaps are under 0.1 eV, came within 13% of their measured conductivities. Cu, TiC and θ-TaN came within 15% of the lattice's part in published calculations that have that scattering, but W was 4 times as high. Al was about 2 to 3.5 times as high as published even without it. TiN, HfN, TaC and NbC, which were checked for their high values, were 4 to 9 times as high as published lattice parts.", "The strongest bonds set the cubic forces' share, which says little of a loosely held atom.", "The carriers' medians are weighted by the heat that each mode carries, and that of the free path needn't be the product of the other two. These medians follow whichever modes still carry the heat, so more scattering can raise them.", "Branches are counted from the lowest at each wavevector.", "The phonons' mesh has 147 wavevectors, and a listed mode's share of the heat is that of all its equivalent wavevectors together. The modes nearest Γ also stand for the longer waves that the mesh misses, so their shares, and those of the lowest frequencies, depend on the mesh. The four-phonon rates are sampled at random, so the lifetime and share of a mode that is scattered mostly that way can be far off.", "Tunnelling between branches is in the conductivity, and is left out of the shares of the heat and of the medians.", "An element's sites are numbered in the order in which the structure lists them.", "The heat capacity and the diffusivity too are the vibrations' alone.", "The supercells' electrons are smeared by 0.2 eV, which weakens any anomaly that comes from the Fermi surface.", "Wavevectors q are in the reciprocal axes of the conventional cell.", "The values leave out spin–orbit coupling.", "The remaining notes are on the crystal's structure and ground state.", "Without a U, r²SCAN can turn an insulating oxide or halide with moments into a metal.", "r²SCAN can give a metal moments that are too large, or that the real one lacks, and can choose the wrong order."], "caution": "Some of these results are doubtful; see the notes after them.", "structure": {"cell": {"a": 5.774, "c": 14.391}, "sites": [["Ba", "2b", 0, 0, 0.25], ["Ba", "4f", "1/3", "2/3", 0.085], ["Mg", "2a", 0, 0, 0], ["Pt", "4f", "1/3", "2/3", 0.6549], ["O", "6h", 0.516, 0.032, 0.25], ["O", "12k", 0.1699, 0.3398, 0.5809]], "relaxed_in": "r²SCAN", "starting_structure": "a guess, made by putting other elements into another crystal's structure, and relaxing or resizing it with learned potentials"}, "values": {"conductivity_W_per_m_K": 1.7, "conductivity_by_axis_W_per_m_K": {"a": 1.6, "b": 1.6, "c": 1.7}, "isotopically_pure_conductivity_W_per_m_K": 1.7, "conductivity_in_100_nm_grains_W_per_m_K": 1.4, "conductivity_by_axis_within_one_100_nm_grain_W_per_m_K": {"a": 1.4, "b": 1.4, "c": 1.5}, "frequency_below_which_heat_is_carried_in_100_nm_grains_cm-1": {"50%": 53, "90%": 169}, "percent_of_heat_by_the_lowest_three_branches_in_100_nm_grains": 52, "lattice_thermal_diffusivity_mm2_per_s": 0.58, "isochoric_heat_capacity_MJ_per_m3_K": 2.83, "heat_carriers": {"median_free_path_nm": 12, "median_speed_km_per_s": 2.4, "median_lifetime_ps": 5.2, "percent_of_heat_capacity_that_carries_half_the_heat": 0.62}, "frequency_below_which_heat_is_carried_cm-1": {"50%": 49, "90%": 133}, "percent_of_heat_by_frequency_cm-1": {"0 to 25": 5, "25 to 50": 47, "50 to 75": 29, "75 to 100": 6, "100 to 125": 3, "125 to 150": 2, "150 to 175": 1, "175 to 200": 1, "200 to 225": 1, "225 to 250": 1, "over 250": 4}, "percent_of_heat_by_branch": {"1": 15, "2": 21, "3": 18, "4": 7, "5": 16, "6": 1, "7 to 90": 22}, "modes_that_carry_the_most_heat": [{"branch": 3, "at": "q = (1/7, 0, 0)", "equivalent_wavevectors": 6, "frequency_cm-1": 46, "speed_km_per_s": 4.5, "lifetime_ps": 9.6, "percent_of_heat": 11.8}, {"branch": 5, "at": "q = (1/7, 0, 1/3)", "equivalent_wavevectors": 12, "frequency_cm-1": 55, "speed_km_per_s": 4.0, "lifetime_ps": 5.7, "percent_of_heat": 9.3}, {"branch": 2, "at": "q = (1/7, 0, 1/3)", "equivalent_wavevectors": 12, "frequency_cm-1": 35, "speed_km_per_s": 2.7, "lifetime_ps": 9.0, "percent_of_heat": 6.5}, {"branch": 5, "at": "q = (0, 0, 1/3)", "equivalent_wavevectors": 2, "frequency_cm-1": 39, "speed_km_per_s": 4.7, "lifetime_ps": 16, "percent_of_heat": 6.3}, {"branch": 2, "at": "q = (1/7, 0, 0)", "equivalent_wavevectors": 6, "frequency_cm-1": 27, "speed_km_per_s": 2.7, "lifetime_ps": 11, "percent_of_heat": 4.9}, {"branch": 1, "at": "q = (1/7, 0, 1/3)", "equivalent_wavevectors": 12, "frequency_cm-1": 31, "speed_km_per_s": 2.6, "lifetime_ps": 5.8, "percent_of_heat": 3.9}, {"branch": 1, "at": "q = (1/7, 0, 0)", "equivalent_wavevectors": 6, "frequency_cm-1": 20, "speed_km_per_s": 2.1, "lifetime_ps": 9.6, "percent_of_heat": 2.7}, {"branch": 2, "at": "q = (1/7, 1/7, 1/3)", "equivalent_wavevectors": 12, "frequency_cm-1": 48, "speed_km_per_s": 2.4, "lifetime_ps": 5.1, "percent_of_heat": 2.4}], "heat_capacity_weighted_anharmonic_linewidth_percent_of_frequency": 5.8, "cubic_forces_at_classical_thermal_displacements_percent_of_harmonic": 23, "four_phonon_percent_of_heat_carrying_phonons_scattering": 16, "tunnelling_percent_of_conductivity": 22}, "ground_state": {"method": "r²SCAN", "program": "dft", "energy_above_hull_meV_per_atom": 0, "magnetic_order": "ferromagnetic"}, "notes_on_the_results": {"notes": ["The conductivity would be 19% higher without four-phonon scattering, and unchanged in the relaxation-time approximation.", "Our own correction for the longest sound waves, which phono3py's mesh samples poorly, gives 15% of the conductivity.", "The grains' walls are taken to scatter every phonon. The conductivity in grains includes 0.37 W/(m K) of tunnelling, which was calculated again with the walls' scattering added to the modes' widths. The values by axis within one grain include tunnelling.", "Tunnelling isn't calculated again for the mean values without four-phonon scattering and with one isotope of each element, but is held at 0.37 W/(m K).", "By the fitted force constants, the lowest optical mode at Γ is 50 cm⁻¹, moving the atoms mostly perpendicular to c, with 47% of its kinetic energy on Ba (47% on Ba2), 28% on Pt and 22% on O (20% on O2); and the lowest mode of the waves that double the cell, at A, is 25 cm⁻¹, moving the atoms mostly perpendicular to c, with 43% of its kinetic energy on Ba (30% on Ba2 and 13% on Ba1), 38% on Pt and 17% on O (12% on O2). Under 40 cm⁻¹ the fit can be off by tens of cm⁻¹, and can hide a weak instability. A mode can be low because its atoms are heavy, so these shares needn't show which atom is held most loosely.", "At 600 K its phonons are strongly damped. Heat then also shifts their frequencies, which is left out, and can change the value by a third or more.", "A separate calculation of its harmonic spectrum, by frozen waves, found no imaginary mode at its own wavevectors.", "The remaining notes are on the crystal's structure and ground state.", "The Pt ions lie on a symmetry axis and, by a rough count from the net moment, may have their d level partly filled. Uniform strains that split it led to no clearly lower state, but no run started from a Jahn–Teller distortion that alternates from ion to ion. So r²SCAN could have missed a gap that needs such a distortion, or an order of the orbitals or charges.", "The ground state's Fermi level lies about 0.4 eV below a gap of about 1.9 eV, with 4 holes between them for every 30 atoms.", "The moments vanish in a run with spin–orbit coupling, so the magnetic order that is given may exist only without it."]}, "run_times": {"this_property": ["Drawing of randomly displaced supercells: 2 s on 4 vCPUs (AMD EPYC).", "r²SCAN single point, 48 runs (spin-polarised): from 72 s (90 atoms, 18 k-points) to 8.7 min (150 atoms, 36 k-points) on 16 vCPUs, summing to 2.4 h.", "phono3py and FourPhonon, phonon Boltzmann transport with three-phonon scattering and randomly sampled four-phonon processes, after a fit of force constants to given forces (30 atoms, 147 three-phonon q-points): 3.1 min on 16 vCPUs (AMD EPYC).", "Together these used 39 vCPU-hours."]}}